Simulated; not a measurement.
{"formula": "SrPrCuSe3", "space_group": "Pnma", "property": "Bader charges", "method": {"name": "r²SCAN+rVV10, with Bader's analysis of the density", "program": "our DFT code", "known_error": "In our tests on ten compounds of lanthanides with 4f in the core, our DFT code's charge on the lanthanide was 0.03 to 0.08 e higher than VASP's, and no other element's differed by more."}, "notes": ["Sites are numbered by element in the order of the structure's list, and are given only where an element's atoms differ by 0.05 e or more.", "A Bader charge is not an oxidation state: in a salt it's usually smaller, and in an alloy it also counts how the atoms share the space.", "Our own script averages the atoms' charges, and gives any maximum of the density on a bond between two like atoms of a non-metal or metalloid to those atoms.", "The remaining notes are on the crystal's structure and ground state.", "Pr is calculated as trivalent, with its 4f electrons held in the core, so their moment and levels are left out. Its PAW file is pslibrary's, regenerated with an added f projector that was set by agreement with VASP.", "r²SCAN+rVV10 puts Cu's and Ag's filled d levels too high, so such a compound's gap is typically 0.6 to 1.1 eV too narrow, and can close."], "values": {"mean_charges_e": {"Sr": 1.53, "Pr": 1.86, "Cu": 0.28, "Se": -1.22}, "charges_of_unlike_sites_e": {"Se1": -1.2, "Se2": -1.2, "Se3": -1.26}, "mean_basin_volumes_Å3": {"Sr": 19.4, "Pr": 20.0, "Cu": 15.0, "Se": 33.1}}, "structure": {"cell": {"a": 11.037, "b": 4.149, "c": 13.436}, "sites": [["Sr", "4c", 0.2138, 0.25, 0.0017], ["Pr", "4c", 0.4825, 0.25, 0.7655], ["Cu", "4c", 0.2657, 0.25, 0.2787], ["Se", "4c", 0.1033, 0.25, 0.4025], ["Se", "4c", 0.2395, 0.25, 0.672], ["Se", "4c", 0.4482, 0.25, 0.3841]], "relaxed_in": "r²SCAN+rVV10", "starting_structure": "a calculated one from the Materials Project"}, "ground_state": {"method": "r²SCAN+rVV10", "program": "our DFT code", "energy_above_hull_meV_per_atom": 0, "magnetic_order_without_4f_moments": "none"}, "run_times": {"this_property": ["Our DFT code, r²SCAN+rVV10 single point with Bader charges (24 atoms, 72 k-points): 30 s on 16 vCPUs (AMD EPYC)."]}}